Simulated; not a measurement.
{"material": "amorphous SiO₂/largely crystalline HfO₂ with an oxide layer of 75% Ti and 25% C", "family": "dipole layers between amorphous silica and largely crystalline hafnia", "design": {"dopant": "Ti", "codopant": "C", "share": 25}, "added_cations_1e14_per_cm2": {"C": 1.81, "Ti": 5.44}, "method": "Learned potentials made this structure. NEP89 quenched the two films, and PET-MAD relaxed them, and then, with every mass set to 25 u, melted the middle of the stack at 5000 K, held it at 3200 K for 4.5 ps, cooled it to 1400 K in 9 ps and then to 100 K, and relaxed it. r²SCAN at 500 eV (PAW, Γ point, dipole correction) then relaxed it for up to 12 steps, towards 0.12 eV/Å. Atoms tagged 0 stayed where the potentials put them, and those tagged 2 moved as one body. The undoped stacks' and crystalline oxides' values were calculated beforehand in the DFT code, with the same PAW files. A threshold shift is the vacuum step of a blank, which is the same stack with a layer of HfO₂, less this stack's. In trials with C alone, no chain of bonds joined the silica to the hafnia in 12 of 16 cells. The shift of such a cell is that of two separate faces with the oxide between them, and not of a bonded gate stack. About half of the carbon was free CO₂.", "check_against_measurements": "This method missed its check: for six elements, differences between mean shifts were 0.32 V off, where 0.25 was allowed and predicting no change gives 0.44. That supports a large change's direction, and not its size. The other quantities are unchecked. No measured shift was compared for C. Measured with Ti alone, in other stacks: about +0.25 V for 1 nm of its oxide (Maeng et al., Applied Physics Letters 96, 082905, 2010).", "limits": "There is no silicon channel, gate metal or fixed charge, and the layer was put at the interface by hand. The potentials have no explicit long-range electrostatics. PET-MAD's energies favour large dipoles more than r²SCAN's do, so it probably exaggerates differences between layers. The slab's free faces can set its gap. The melt's height is fixed by an assumed volume for each oxide, which the added thickness mostly repeats.", "note": "This is one small glass. Its step scatters from glass to glass by 0.6 to 1.2 V, depending on the layer, so only the mean of many is a prediction. A state's shares are as the DFT code divides it among the atoms, and another division would give other shares.", "zero_of_the_shifts": "The blank only adds HfO₂ to HfO₂, which should shift nothing, yet its vacuum step lies 0.26 ± 0.05 V from that of the stack with no layer, for an unknown cause. So the zero of these shifts is unsure by about that much, and those from the blank were mostly more negative than the measured ones. This layer's mean shift is negative from the blank and positive from the stack with no layer, so the calculation doesn't show which way it moves a threshold.", "threshold_shift_of_all_cells_V": {"mean": -0.143, "standard_error": 0.059, "cells": 124, "mean_from_the_stack_with_no_layer": 0.131}, "r2SCAN": {"vacuum_step_hafnia_less_silica_eV": -1.628, "slab_gap_eV": 2.805, "highest_filled_state_shares": {"O": 0.94, "Si": 0.0, "Hf": 0.01, "Ti": 0.02, "C": 0.03}, "lowest_empty_state_shares": {"O": 0.19, "Si": 0.0, "Hf": 0.04, "Ti": 0.77, "C": 0.0}, "threshold_shift_V": 0.239, "largest_force_left_eV_per_angstrom": 0.092, "dopants": {"C": {"effective_coordination_number": 2.82, "oxygen_bond_angstrom": 1.277, "share_of_its_oxygens_on_Si": 0.0, "share_of_its_oxygens_on_Hf": 0.33}, "Ti": {"effective_coordination_number": 4.5, "oxygen_bond_angstrom": 1.888, "share_of_its_oxygens_on_Si": 0.12, "share_of_its_oxygens_on_Hf": 0.71}}, "Si_O_Si_bridges": 46, "oxygens_on_one_Si": 4, "O_O_bonds": 0}, "structure_from_the_learned_potentials": {"cell_angstrom": [10.5, 10.5, 29.0], "elements": "O O O Si O O Si Si O O O O O O Si O O Si Si O O O Si O O Si Si Si Si O O O Si Si O O O O O O O O O Si O Si O O O O O O Si Si Si O Si O Si O Si O O Si O Si Si O O O O O O O Hf O O O Hf O O O Hf O O O O Hf Hf Hf O Hf Hf Hf O Hf Hf O Hf O Hf Hf O O O Hf Hf O O O O O Hf O O O Hf O O O Hf Hf O Hf O Hf Hf O O O O O O O O O Hf O O O O O O O Ti Ti O O Ti C O O O Ti O Ti O Ti C O O O O O O O O O", "tags": "001010111011001110000110000011110101011110001100110011000111111100001100212122211211121222112121112111212212211112122212222121111112221122221212111111111111111111111111", "positions_angstrom": [[1.993, 1.491, 8.696], [4.124, 2.274, 7.299], [2.484, 8.923, 11.912], [9.264, 4.665, 5.775], [9.179, 0.662, 10.821], [5.684, 2.677, 5.268], [6.238, 10.235, 8.647], [3.714, 4.114, 10.982], [8.715, 2.841, 13.008], [8.797, 4.752, 7.329], [7.733, 9.074, 11.636], [0.835, 5.755, 9.546], [2.145, 7.383, 7.759], [10.11, 0.345, 8.451], [6.439, 5.35, 10.588], [10.35, 9.246, 12.167], [3.542, 3.495, 9.515], [0.971, 0.713, 7.688], [4.201, 2.12, 5.693], [4.209, 0.537, 5.331], [8.827, 8.846, 5.784], [4.313, 3.0, 11.939], [8.767, 1.164, 9.34], [0.707, 1.694, 6.406], [6.186, 9.282, 5.764], [2.077, 8.446, 6.526], [9.853, 7.606, 6.094], [4.667, 9.713, 6.152], [4.662, 1.844, 12.984], [5.128, 8.543, 12.114], [7.371, 4.521, 11.602], [6.825, 4.749, 9.107], [0.854, 7.152, 8.724], [8.743, 4.337, 12.423], [7.365, 2.613, 7.398], [4.852, 5.254, 10.846], [4.688, 10.034, 7.74], [4.08, 0.465, 12.366], [0.874, 6.823, 11.994], [0.858, 8.324, 9.87], [3.977, 2.293, 14.374], [10.065, 7.369, 7.72], [2.804, 2.816, 5.12], [7.881, 3.848, 8.316], [7.025, 0.953, 9.462], [7.784, 1.69, 13.653], [1.689, 9.894, 7.131], [1.978, 3.761, 7.397], [10.096, 4.562, 11.563], [6.794, 6.9, 10.728], [3.549, 8.567, 5.851], [7.71, 10.076, 7.788], [3.844, 9.388, 12.668], [0.895, 5.434, 11.156], [2.926, 2.761, 8.266], [8.186, 3.61, 5.102], [1.425, 3.113, 6.012], [5.923, 9.078, 9.696], [8.963, 10.055, 11.979], [8.555, 0.295, 13.364], [6.374, 8.409, 11.096], [7.726, 1.918, 15.261], [6.275, 1.688, 13.099], [1.031, 8.366, 11.492], [9.304, 6.249, 5.358], [7.235, 2.443, 5.776], [7.643, 9.903, 6.177], [7.726, 0.898, 5.485], [8.851, 2.82, 9.246], [2.281, 4.666, 11.487], [0.268, 4.088, 5.441], [0.856, 7.983, 5.543], [8.302, 4.785, 23.846], [9.498, 8.352, 20.14], [1.758, 3.033, 23.47], [9.39, 4.822, 20.328], [8.3, 1.286, 23.842], [0.286, 10.034, 22.085], [9.672, 8.283, 22.371], [4.157, 1.288, 20.185], [2.398, 0.773, 16.189], [0.284, 3.035, 22.083], [5.349, 8.29, 18.72], [0.788, 10.108, 18.47], [9.652, 6.352, 18.379], [3.009, 10.04, 21.887], [4.489, 6.453, 18.328], [1.758, 10.034, 23.472], [1.758, 6.532, 23.466], [7.009, 6.533, 23.474], [3.871, 2.68, 18.019], [2.831, 3.048, 19.77], [4.424, 8.285, 22.368], [2.516, 10.014, 19.836], [3.052, 8.286, 23.838], [8.073, 10.1, 19.598], [8.154, 6.625, 19.769], [6.924, 8.3, 20.05], [7.005, 3.033, 23.471], [1.264, 3.254, 18.398], [7.925, 3.047, 19.801], [3.674, 9.675, 16.162], [0.61, 1.284, 23.898], [6.97, 6.951, 17.908], [3.053, 4.783, 23.836], [9.672, 1.284, 22.371], [0.134, 1.528, 18.534], [5.861, 8.287, 23.898], [5.534, 3.032, 22.08], [3.707, 9.224, 14.266], [9.423, 1.315, 20.214], [7.66, 4.767, 16.446], [5.353, 1.24, 18.48], [3.011, 6.535, 21.882], [3.884, 9.872, 18.35], [5.537, 6.535, 22.084], [4.42, 1.283, 22.371], [0.611, 4.786, 23.896], [8.091, 7.42, 15.448], [8.26, 10.034, 21.887], [7.008, 10.034, 23.47], [9.67, 4.784, 22.371], [8.303, 8.284, 23.844], [6.05, 4.994, 17.664], [0.612, 8.281, 23.897], [2.978, 6.373, 19.761], [0.23, 8.157, 18.349], [6.943, 4.906, 19.554], [1.674, 8.094, 19.754], [4.876, 0.908, 16.454], [6.525, 9.992, 18.246], [8.259, 6.534, 21.888], [0.287, 6.533, 22.076], [5.86, 4.784, 23.895], [5.459, 8.55, 16.53], [1.636, 1.347, 20.001], [4.423, 4.783, 22.366], [5.858, 1.283, 23.897], [3.006, 3.029, 21.883], [3.051, 1.285, 23.846], [4.091, 4.676, 20.23], [8.256, 3.037, 21.886], [4.095, 8.214, 20.29], [5.539, 10.035, 22.078], [8.386, 2.612, 16.765], [1.856, 6.55, 16.222], [10.477, 1.932, 16.393], [1.636, 6.05, 18.014], [0.24, 4.796, 18.935], [4.448, 5.374, 15.178], [9.862, 3.853, 15.711], [9.348, 3.421, 18.371], [2.039, 8.302, 16.674], [8.931, 5.751, 15.381], [6.644, 2.922, 17.951], [3.453, 2.178, 16.115], [0.177, 6.424, 15.651], [7.368, 8.39, 16.718], [0.398, 3.074, 15.899], [8.839, 8.957, 17.75], [6.853, 1.312, 19.979], [8.621, 1.113, 17.864], [4.615, 4.529, 16.216], [1.583, 3.389, 15.688], [3.238, 5.944, 15.166], [8.747, 5.393, 13.663], [5.292, 5.616, 14.357], [1.549, 4.867, 20.214]]}, "structure_after_r2SCAN": {"cell_angstrom": [10.5, 10.5, 29.0], "elements": "O O O Si O O Si Si O O O O O O Si O O Si Si O O O Si O O Si Si Si Si O O O Si Si O O O O O O O O O Si O Si O O O O O O Si Si Si O Si O Si O Si O O Si O Si Si O O O O O O O Hf O O O Hf O O O Hf O O O O Hf Hf Hf O Hf Hf Hf O Hf Hf O Hf O Hf Hf O O O Hf Hf O O O O O Hf O O O Hf O O O Hf Hf O Hf O Hf Hf O O O O O O O O O Hf O O O O O O O Ti Ti O O Ti C O O O Ti O Ti O Ti C O O O O O O O O O", "tags": "001010111011001110000110000011110101011110001100110011000111111100001100212122211211121222112121112111212212211112122212222121111112221122221212111111111111111111111111", "positions_angstrom": [[1.993, 1.491, 8.696], [4.124, 2.274, 7.299], [2.554, 8.844, 11.936], [9.264, 4.665, 5.775], [9.19, 0.637, 10.811], [5.684, 2.677, 5.268], [6.242, 10.229, 8.649], [3.754, 4.027, 11.012], [8.804, 2.732, 12.983], [8.797, 4.752, 7.329], [7.81, 9.0, 11.573], [0.848, 5.746, 9.534], [2.145, 7.383, 7.759], [10.11, 0.345, 8.451], [6.503, 5.284, 10.636], [10.417, 9.223, 12.154], [3.585, 3.467, 9.518], [0.971, 0.713, 7.688], [4.201, 2.12, 5.693], [4.209, 0.537, 5.331], [8.827, 8.846, 5.784], [4.235, 2.863, 11.984], [8.769, 1.154, 9.334], [0.707, 1.694, 6.406], [6.186, 9.282, 5.764], [2.077, 8.446, 6.526], [9.853, 7.606, 6.094], [4.667, 9.713, 6.152], [4.739, 1.731, 12.994], [5.21, 8.418, 12.094], [7.488, 4.517, 11.648], [6.826, 4.703, 9.141], [0.854, 7.152, 8.724], [8.858, 4.24, 12.438], [7.365, 2.613, 7.398], [4.938, 5.125, 10.962], [4.688, 10.034, 7.74], [4.218, 0.328, 12.39], [0.911, 6.782, 11.977], [0.897, 8.313, 9.874], [4.106, 2.061, 14.439], [10.065, 7.369, 7.72], [2.804, 2.816, 5.12], [7.881, 3.848, 8.316], [7.019, 0.946, 9.469], [7.863, 1.603, 13.646], [1.689, 9.894, 7.131], [1.978, 3.761, 7.397], [10.182, 4.484, 11.548], [6.841, 6.84, 10.675], [3.549, 8.567, 5.851], [7.71, 10.076, 7.788], [3.94, 9.26, 12.671], [0.947, 5.398, 11.133], [2.926, 2.761, 8.266], [8.186, 3.61, 5.102], [1.425, 3.113, 6.012], [5.958, 9.043, 9.677], [9.015, 10.001, 11.94], [8.583, 0.19, 13.343], [6.44, 8.346, 11.051], [7.862, 1.768, 15.266], [6.359, 1.681, 13.082], [1.089, 8.327, 11.491], [9.304, 6.249, 5.358], [7.235, 2.443, 5.776], [7.643, 9.903, 6.177], [7.726, 0.898, 5.485], [8.851, 2.81, 9.244], [2.337, 4.647, 11.472], [0.268, 4.088, 5.441], [0.856, 7.983, 5.543], [8.488, 4.432, 23.904], [9.698, 8.005, 20.206], [1.943, 2.679, 23.528], [9.587, 4.468, 20.386], [8.485, 0.933, 23.9], [0.472, 9.68, 22.143], [9.858, 7.93, 22.43], [4.346, 0.932, 20.253], [2.611, 0.464, 16.285], [0.47, 2.682, 22.141], [5.535, 7.958, 18.782], [1.008, 9.755, 18.496], [9.848, 6.01, 18.455], [3.195, 9.687, 21.945], [4.688, 6.115, 18.385], [1.944, 9.68, 23.53], [1.944, 6.179, 23.524], [7.195, 6.18, 23.532], [4.079, 2.338, 18.103], [3.017, 2.694, 19.834], [4.61, 7.932, 22.427], [2.716, 9.673, 19.887], [3.238, 7.932, 23.896], [8.266, 9.748, 19.661], [8.341, 6.289, 19.829], [7.107, 7.96, 20.126], [7.191, 2.68, 23.529], [1.461, 2.902, 18.462], [8.126, 2.692, 19.844], [3.883, 9.364, 16.189], [0.795, 0.931, 23.956], [7.16, 6.644, 17.977], [3.238, 4.43, 23.895], [9.858, 0.93, 22.429], [0.334, 1.17, 18.559], [6.047, 7.934, 23.957], [5.72, 2.679, 22.139], [3.845, 9.041, 14.268], [9.619, 0.955, 20.252], [7.874, 4.494, 16.536], [5.552, 0.896, 18.538], [3.197, 6.182, 21.941], [4.095, 9.556, 18.407], [5.722, 6.182, 22.142], [4.605, 0.93, 22.429], [0.797, 4.433, 23.954], [8.299, 7.134, 15.546], [8.446, 9.681, 21.946], [7.193, 9.68, 23.529], [9.856, 4.431, 22.429], [8.488, 7.93, 23.902], [6.254, 4.668, 17.736], [0.797, 7.928, 23.955], [3.174, 6.027, 19.817], [0.425, 7.812, 18.42], [7.155, 4.57, 19.606], [1.865, 7.75, 19.81], [5.094, 0.599, 16.492], [6.725, 9.643, 18.3], [8.445, 6.18, 21.946], [0.472, 6.18, 22.135], [6.046, 4.43, 23.954], [5.639, 8.224, 16.583], [1.822, 0.994, 20.049], [4.609, 4.43, 22.425], [6.044, 0.93, 23.955], [3.191, 2.676, 21.942], [3.237, 0.932, 23.905], [4.284, 4.329, 20.285], [8.442, 2.684, 21.945], [4.278, 7.872, 20.345], [5.724, 9.681, 22.136], [8.574, 2.328, 16.806], [2.096, 6.211, 16.301], [10.65, 1.635, 16.427], [1.836, 5.729, 18.09], [0.43, 4.451, 19.002], [4.65, 4.962, 15.234], [10.054, 3.571, 15.778], [9.548, 3.089, 18.421], [2.34, 7.948, 16.728], [9.148, 5.469, 15.476], [6.851, 2.598, 18.005], [3.671, 1.869, 16.191], [0.381, 6.164, 15.802], [7.556, 8.098, 16.796], [0.583, 2.781, 15.957], [9.032, 8.631, 17.851], [7.043, 0.967, 20.028], [8.805, 0.804, 17.892], [4.822, 4.144, 16.294], [1.766, 3.097, 15.772], [3.461, 5.566, 15.238], [8.959, 5.211, 13.742], [5.481, 5.142, 14.382], [1.745, 4.519, 20.278]]}, "run_times": ["melt and quench of 2 cells with the learned potential PET-MAD, 64 runs (168 atoms): 2,254 to 6,858 s each on 4 vCPUs (AMD EPYC, Intel Xeon).", "r²SCAN relaxation, 124 runs (168 atoms): 97 to 1,110 s each on 16 vCPUs (AMD EPYC, Intel Xeon).", "HSE06 single point, 4 runs (168 atoms): 434 to 783 s each on 16 vCPUs (AMD EPYC, Intel Xeon)."]}